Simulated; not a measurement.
{"material": "amorphous SiO₂/largely crystalline HfO₂ with an oxide layer of 75% Li and 25% Mo", "family": "dipole layers between amorphous silica and largely crystalline hafnia", "design": {"dopant": "Mo", "codopant": "Li", "share": 75}, "added_cations_1e14_per_cm2": {"Li": 5.44, "Mo": 1.81}, "method": "Learned potentials made this structure. NEP89 quenched the two films, and PET-MAD relaxed them, and then, with every mass set to 25 u, melted the middle of the stack at 5000 K, held it at 3200 K for 4.5 ps, cooled it to 1400 K in 9 ps and then to 100 K, and relaxed it. r²SCAN at 500 eV (PAW, Γ point, dipole correction) then relaxed it for up to 12 steps, towards 0.12 eV/Å. Atoms tagged 0 stayed where the potentials put them, and those tagged 2 moved as one body. The undoped stacks' and crystalline oxides' values were calculated beforehand in the DFT code, with the same PAW files. A threshold shift is the vacuum step of a blank, which is the same stack with a layer of HfO₂, less this stack's.", "check_against_measurements": "This method missed its check: for six elements, differences between mean shifts were 0.32 V off, where 0.25 was allowed and predicting no change gives 0.44. That supports a large change's direction, and not its size. The other quantities are unchecked. No measured shift was compared for Li. No measured shift was compared for Mo.", "limits": "There is no silicon channel, gate metal or fixed charge, and the layer was put at the interface by hand. The potentials have no explicit long-range electrostatics. PET-MAD's energies favour large dipoles more than r²SCAN's do, so it probably exaggerates differences between layers. The slab's free faces can set its gap. The melt's height is fixed by an assumed volume for each oxide, which the added thickness mostly repeats.", "note": "This is one small glass. Its step scatters from glass to glass by 0.6 to 1.2 V, depending on the layer, so only the mean of many is a prediction. A state's shares are as the DFT code divides it among the atoms, and another division would give other shares.", "zero_of_the_shifts": "The blank only adds HfO₂ to HfO₂, which should shift nothing, yet its vacuum step lies 0.26 ± 0.05 V from that of the stack with no layer, for an unknown cause. So the zero of these shifts is unsure by about that much, and those from the blank were mostly more negative than the measured ones.", "threshold_shift_of_all_cells_V": {"mean": -0.818, "standard_error": 0.082, "cells": 128, "mean_from_the_stack_with_no_layer": -0.553}, "r2SCAN": {"vacuum_step_hafnia_less_silica_eV": 0.172, "slab_gap_eV": 3.011, "highest_filled_state_shares": {"Si": 0.0, "O": 0.95, "Hf": 0.04, "Li": 0.0, "Mo": 0.0}, "lowest_empty_state_shares": {"Si": 0.0, "O": 0.38, "Hf": 0.03, "Li": 0.01, "Mo": 0.57}, "threshold_shift_V": -1.773, "largest_force_left_eV_per_angstrom": 0.083, "dopants": {"Li": {"effective_coordination_number": 2.8, "oxygen_bond_angstrom": 1.905, "share_of_its_oxygens_on_Si": 0.67, "share_of_its_oxygens_on_Hf": 0.42}, "Mo": {"effective_coordination_number": 3.73, "oxygen_bond_angstrom": 1.787, "share_of_its_oxygens_on_Si": 0.0, "share_of_its_oxygens_on_Hf": 0.67}}, "Si_O_Si_bridges": 42, "oxygens_on_one_Si": 11, "O_O_bonds": 0}, "structure_from_the_learned_potentials": {"cell_angstrom": [10.5, 10.5, 28.0], "elements": "Si Si Si Si O Si O O O O O O O O Si O Si O O O O Si Si O Si O Si Si O Si O Si O O Si O O Si Si O Si O O O Si O Si O O O O O O O O Si O O O Si O O O O O O Si O O O Si O O O O Hf Hf Hf O O Hf O Hf O Hf O O Hf O O Hf Hf O O Hf Hf O O Hf Hf O O O O Hf O O Hf O Hf O O Hf O O O O O O O Hf O O O O Hf Hf O O O O O Hf Hf O O O O O O O O Hf Hf O O O Li Mo Li O Li O Li Mo O Li O O Li O", "tags": "10110101010010101001100110010000001010010001110011011111001011010101111012222222211112211112212111111122111221212121221211121121221112221212222211111111111111111", "positions_angstrom": [[7.188, 2.802, 11.006], [0.029, 0.477, 6.197], [4.776, 6.429, 13.889], [2.197, 1.985, 10.017], [0.359, 4.674, 5.558], [10.255, 3.586, 10.836], [9.82, 3.483, 7.58], [9.987, 3.633, 12.349], [0.684, 6.24, 7.768], [7.434, 1.238, 11.218], [0.181, 1.954, 5.546], [3.672, 9.9, 7.849], [10.301, 7.309, 10.237], [10.15, 7.222, 5.569], [4.678, 3.743, 9.491], [7.643, 7.976, 5.647], [10.332, 6.098, 9.169], [6.54, 6.491, 7.445], [8.519, 3.264, 5.277], [5.678, 10.342, 9.701], [2.433, 0.668, 10.944], [5.299, 6.483, 8.457], [2.772, 0.63, 7.248], [3.467, 7.076, 14.684], [7.091, 10.261, 10.62], [7.267, 3.893, 7.499], [9.726, 9.904, 8.718], [2.281, 7.203, 15.731], [4.418, 3.445, 7.948], [9.18, 8.419, 6.073], [9.658, 9.838, 5.398], [4.358, 3.107, 6.378], [4.987, 6.878, 5.366], [2.139, 1.494, 8.476], [10.246, 6.426, 14.414], [1.559, 10.446, 6.406], [5.949, 8.508, 17.091], [0.732, 6.16, 6.138], [6.57, 6.749, 5.857], [5.242, 7.926, 9.148], [3.713, 6.039, 6.029], [9.44, 8.628, 7.692], [3.912, 6.239, 7.633], [5.965, 2.911, 9.96], [4.482, 9.369, 9.185], [4.424, 6.033, 12.4], [8.556, 4.02, 8.454], [9.779, 0.637, 7.642], [6.044, 0.54, 17.037], [1.289, 8.765, 11.806], [2.232, 6.563, 5.636], [0.676, 2.371, 10.35], [5.148, 5.325, 9.609], [9.242, 8.62, 12.399], [8.623, 3.296, 9.984], [10.465, 7.779, 11.832], [7.074, 5.351, 5.206], [8.817, 5.601, 8.777], [0.195, 6.501, 12.808], [9.993, 3.36, 5.969], [0.392, 4.84, 10.034], [3.33, 3.163, 10.246], [3.708, 4.437, 5.681], [0.659, 9.806, 9.486], [3.584, 1.677, 6.289], [0.142, 4.953, 15.017], [7.146, 3.866, 5.875], [5.337, 5.136, 14.672], [3.25, 8.924, 10.184], [8.409, 9.963, 9.671], [1.845, 9.683, 10.615], [5.812, 2.971, 5.644], [0.794, 3.021, 18.773], [0.716, 6.776, 22.741], [7.719, 6.776, 22.734], [4.218, 0.157, 21.263], [5.968, 2.822, 22.364], [7.718, 0.159, 21.265], [5.968, 4.292, 20.971], [9.47, 6.82, 20.778], [9.467, 2.821, 22.37], [4.25, 2.915, 18.464], [4.276, 9.734, 17.38], [0.807, 7.478, 15.13], [0.559, 9.773, 17.428], [5.969, 6.82, 20.778], [9.469, 4.292, 20.98], [7.623, 8.63, 13.606], [6.798, 9.303, 11.865], [4.407, 0.397, 19.09], [7.707, 9.612, 17.479], [7.719, 5.407, 21.261], [7.714, 3.969, 22.791], [4.135, 8.253, 18.785], [0.718, 5.409, 21.266], [7.81, 4.427, 17.605], [2.562, 8.437, 16.78], [2.038, 2.781, 16.576], [0.57, 4.47, 17.203], [2.526, 1.979, 18.698], [9.408, 5.735, 17.233], [7.744, 5.672, 19.206], [2.465, 1.572, 20.781], [2.467, 9.545, 20.98], [9.476, 1.851, 18.678], [0.538, 0.427, 19.136], [8.693, 6.965, 14.515], [0.716, 0.159, 21.267], [5.97, 1.569, 20.781], [5.908, 7.004, 18.62], [2.464, 6.823, 20.783], [5.687, 1.882, 14.156], [4.218, 5.408, 21.262], [4.192, 5.771, 19.127], [4.22, 6.774, 22.736], [2.082, 2.167, 13.929], [9.467, 9.544, 20.975], [4.219, 3.967, 22.789], [3.782, 0.356, 15.433], [5.969, 9.541, 20.974], [5.949, 1.869, 18.646], [7.666, 0.399, 19.108], [9.352, 0.5, 17.201], [0.717, 1.526, 22.741], [6.318, 5.715, 17.105], [9.498, 7.129, 18.678], [2.468, 2.821, 22.367], [6.534, 2.926, 16.684], [7.716, 9.218, 22.791], [0.715, 9.219, 22.792], [0.814, 8.204, 18.764], [0.774, 5.641, 19.029], [2.537, 6.965, 18.688], [2.467, 8.071, 22.368], [4.219, 9.216, 22.79], [0.718, 3.969, 22.794], [7.687, 8.158, 18.908], [7.718, 1.526, 22.74], [6.011, 7.549, 14.018], [4.217, 1.525, 22.736], [2.468, 4.294, 20.978], [9.467, 1.572, 20.784], [5.968, 8.07, 22.364], [9.467, 8.07, 22.364], [8.272, 2.296, 14.707], [2.195, 5.94, 16.818], [9.414, 8.521, 17.118], [5.063, 4.41, 16.355], [6.868, 1.521, 15.304], [5.452, 4.197, 13.05], [0.919, 0.134, 15.461], [6.835, 6.314, 15.324], [7.45, 10.141, 15.038], [0.765, 3.662, 13.719], [2.262, 1.295, 15.41], [7.678, 2.975, 19.018], [8.512, 3.676, 13.413], [9.439, 3.242, 17.12], [2.435, 0.372, 17.517], [4.084, 7.17, 11.109], [7.086, 3.732, 12.238]]}, "structure_after_r2SCAN": {"cell_angstrom": [10.5, 10.5, 28.0], "elements": "Si Si Si Si O Si O O O O O O O O Si O Si O O O O Si Si O Si O Si Si O Si O Si O O Si O O Si Si O Si O O O Si O Si O O O O O O O O Si O O O Si O O O O O O Si O O O Si O O O O Hf Hf Hf O O Hf O Hf O Hf O O Hf O O Hf Hf O O Hf Hf O O Hf Hf O O O O Hf O O Hf O Hf O O Hf O O O O O O O Hf O O O O Hf Hf O O O O O Hf Hf O O O O O O O O Hf Hf O O O Li Mo Li O Li O Li Mo O Li O O Li O", "tags": "10110101010010101001100110010000001010010001110011011111001011010101111012222222211112211112212111111122111221212121221211121121221112221212222211111111111111111", "positions_angstrom": [[7.192, 2.828, 10.986], [0.029, 0.477, 6.197], [4.744, 6.516, 13.745], [2.199, 2.006, 10.013], [0.359, 4.674, 5.558], [10.262, 3.608, 10.812], [9.82, 3.483, 7.58], [9.976, 3.656, 12.321], [0.684, 6.24, 7.768], [7.435, 1.266, 11.206], [0.181, 1.954, 5.546], [3.672, 9.9, 7.849], [10.288, 7.364, 10.175], [10.15, 7.222, 5.569], [4.687, 3.747, 9.486], [7.643, 7.976, 5.647], [10.323, 6.114, 9.161], [6.54, 6.491, 7.445], [8.519, 3.264, 5.277], [5.688, 10.377, 9.641], [2.428, 0.696, 10.947], [5.299, 6.483, 8.457], [2.772, 0.63, 7.248], [3.394, 7.18, 14.429], [7.084, 10.299, 10.585], [7.267, 3.893, 7.499], [9.726, 9.904, 8.718], [2.265, 7.347, 15.538], [4.418, 3.445, 7.948], [9.18, 8.419, 6.073], [9.658, 9.838, 5.398], [4.358, 3.107, 6.378], [4.987, 6.878, 5.366], [2.139, 1.494, 8.476], [10.208, 6.511, 14.311], [1.559, 10.446, 6.406], [5.971, 8.677, 16.908], [0.732, 6.16, 6.138], [6.57, 6.749, 5.857], [5.222, 7.932, 9.139], [3.713, 6.039, 6.029], [9.44, 8.628, 7.692], [3.912, 6.239, 7.633], [5.975, 2.903, 9.929], [4.491, 9.388, 9.177], [4.464, 6.088, 12.245], [8.556, 4.02, 8.454], [9.779, 0.637, 7.642], [6.064, 0.711, 16.85], [1.282, 8.787, 11.783], [2.232, 6.563, 5.636], [0.676, 2.399, 10.316], [5.176, 5.316, 9.586], [9.217, 8.719, 12.303], [8.632, 3.296, 9.966], [10.427, 7.846, 11.768], [7.074, 5.351, 5.206], [8.817, 5.601, 8.777], [0.117, 6.538, 12.696], [9.993, 3.36, 5.969], [0.396, 4.867, 10.025], [3.336, 3.176, 10.236], [3.708, 4.437, 5.681], [0.665, 9.828, 9.471], [3.584, 1.677, 6.289], [0.131, 5.047, 14.889], [7.146, 3.866, 5.875], [5.273, 5.231, 14.56], [3.253, 8.966, 10.179], [8.405, 9.993, 9.648], [1.844, 9.717, 10.612], [5.812, 2.971, 5.644], [0.845, 3.205, 18.587], [0.741, 6.992, 22.546], [7.745, 6.991, 22.538], [4.244, 0.372, 21.068], [5.994, 3.037, 22.168], [7.744, 0.374, 21.07], [5.994, 4.508, 20.776], [9.496, 7.036, 20.583], [9.493, 3.036, 22.175], [4.28, 3.105, 18.203], [4.296, 9.917, 17.176], [0.769, 7.591, 14.968], [0.572, 9.965, 17.225], [5.995, 7.035, 20.583], [9.495, 4.508, 20.784], [7.597, 8.702, 13.537], [6.747, 9.316, 11.788], [4.41, 0.612, 18.888], [7.73, 9.788, 17.304], [7.744, 5.622, 21.065], [7.74, 4.184, 22.596], [4.14, 8.458, 18.586], [0.744, 5.624, 21.071], [7.839, 4.615, 17.436], [2.597, 8.594, 16.541], [2.054, 2.915, 16.358], [0.599, 4.634, 17.056], [2.569, 2.141, 18.492], [9.44, 5.917, 17.053], [7.776, 5.882, 19.008], [2.491, 1.788, 20.586], [2.493, 9.76, 20.784], [9.499, 2.035, 18.49], [0.581, 0.63, 18.93], [8.646, 7.023, 14.401], [0.742, 0.374, 21.071], [5.996, 1.785, 20.585], [5.924, 7.194, 18.432], [2.49, 7.039, 20.587], [5.731, 2.017, 13.965], [4.244, 5.623, 21.067], [4.215, 5.973, 18.93], [4.246, 6.989, 22.541], [2.126, 2.292, 13.714], [9.493, 9.759, 20.779], [4.245, 4.182, 22.594], [3.823, 0.499, 15.23], [5.995, 9.757, 20.779], [5.975, 2.058, 18.459], [7.689, 0.605, 18.912], [9.37, 0.684, 17.008], [0.743, 1.742, 22.546], [6.316, 5.866, 16.943], [9.525, 7.32, 18.486], [2.494, 3.036, 22.171], [6.588, 3.085, 16.471], [7.742, 9.433, 22.596], [0.741, 9.434, 22.597], [0.848, 8.401, 18.548], [0.796, 5.841, 18.849], [2.562, 7.155, 18.499], [2.493, 8.287, 22.172], [4.244, 9.431, 22.595], [0.744, 4.185, 22.598], [7.712, 8.356, 18.726], [7.744, 1.742, 22.545], [5.969, 7.64, 13.904], [4.243, 1.74, 22.54], [2.494, 4.509, 20.782], [9.493, 1.788, 20.589], [5.994, 8.285, 22.168], [9.493, 8.286, 22.169], [8.329, 2.383, 14.534], [2.209, 6.099, 16.632], [9.432, 8.701, 16.927], [5.035, 4.534, 16.277], [6.897, 1.664, 15.134], [5.433, 4.287, 12.948], [0.947, 0.274, 15.249], [6.769, 6.404, 15.184], [7.456, 10.251, 14.883], [0.761, 3.723, 13.664], [2.297, 1.431, 15.206], [7.691, 3.176, 18.837], [8.501, 3.847, 13.35], [9.466, 3.424, 16.958], [2.457, 0.536, 17.297], [4.03, 7.296, 11.063], [7.09, 3.83, 12.16]]}, "run_times": ["melt and quench of 2 cells with the learned potential PET-MAD, 64 runs (161 atoms): 2,026 to 5,312 s each on 4 vCPUs (AMD EPYC, Intel Xeon).", "r²SCAN relaxation, 128 runs (161 atoms): 101 to 1,311 s each on 16 vCPUs (AMD EPYC, Intel Xeon).", "HSE06 single point, 4 runs (161 atoms): 416 to 1,036 s each on 16 vCPUs (AMD EPYC, Intel Xeon)."]}